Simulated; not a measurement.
{"formula": "CuGa3As2Se2", "space_group": "P-4m2", "property": "Seebeck coefficient against doping and temperature", "of": {"carriers": "electrons"}, "method": {"name": "Boltzmann equation at a constant relaxation time, on r²SCAN's bands with spin–orbit coupling", "program": "The DFT code and BoltzTraP2 26.3.1", "known_error": "In our tests on 18 doped crystals with gaps under 1 eV in r²SCAN, it missed 76 measured coefficients by 24 μV/K in the median, and nine in ten by under 100. Our checks add no k-points between the lines that a note describes, so a value can occasionally be off by several times what they show, above all where many bands cross near an edge, as in a supercell."}, "notes": ["The undoped values hang on the gap, and the coefficient above all on the assumption that electrons and holes have the same relaxation time. At 300 K they hold only for a perfect crystal, since a real one's defects can outnumber so few carriers.", "Each mass is that of one parabolic band with as many electrons and the same conductivity or Seebeck coefficient. Those are of the electrons alone, and count the undoped crystal's own among them.", "The values without an axis are for grains of all orientations side by side.", "While one sign of carrier conducts, the coefficient depends on how the relaxation time changes with energy, and not on its length. The second set of values has scattering in proportion to the density of states, which in doped crystals missed measurements by more, nearly always falling short, and sometimes had the wrong sign.", "Doping only moves the Fermi level in the static crystal's bands, which is crude at 10²¹ per cm³. Phonon drag and polarons are left out, and whether the crystal can be so doped or so heated isn't calculated.", "The remaining notes are on the crystal's structure and ground state.", "r²SCAN puts Cu's and Ag's filled d levels too high, so such a compound's gap is typically 0.6 to 1.1 eV too narrow, and can close."], "caution": "Some of these results are doubtful; see the notes after them.", "structure": {"cell": {"a": 3.976, "c": 11.282}, "sites": [["Cu", "1a", 0, 0, 0], ["Ga", "1d", 0, 0, 0.5], ["Ga", "2f", 0.5, 0.5, 0.2484], ["As", "2g", 0, 0.5, 0.3737], ["Se", "2g", 0, 0.5, 0.8801]], "relaxed_in": "r²SCAN", "starting_structure": "a calculated one, made by putting other elements into a structure from the Materials Project or the Crystallography Open Database and relaxing it with the learned potential PET-OMat"}, "values": {"net_doping_per_cm3": [1e+18, 1e+19, 1e+20, 1e+21], "seebeck_coefficient_microvolt_per_K": {"300 K": [-141, -49, -47, null], "600 K": [-192, -110, -90, null], "900 K": [-154, -168, -130, null]}, "seebeck_coefficient_with_scattering_by_density_of_states_microvolt_per_K": {"300 K": [-82, -8, 1, null], "600 K": [-135, -24, 24, null], "900 K": [-106, -52, 27, null]}, "seebeck_coefficient_by_axis_microvolt_per_K": {"a": {"300 K": [-140, -49, -48, null], "600 K": [-188, -110, -92, null], "900 K": [-142, -167, -135, null]}, "c": {"300 K": [-143, -50, -44, null], "600 K": [-203, -110, -83, null], "900 K": [-182, -169, -119, null]}}, "conductivity_over_relaxation_time_1e18_per_ohm_m_s": {"300 K": [0.41, 2.6, 14, null], "600 K": [0.45, 2.4, 13, null], "900 K": [1.2, 2.3, 13, null]}, "conductivity_over_relaxation_time_by_axis_1e18_per_ohm_m_s": {"a": {"300 K": [0.43, 2.7, 15, null], "600 K": [0.47, 2.5, 14, null], "900 K": [1.2, 2.4, 13, null]}, "c": {"300 K": [0.37, 2.5, 13, null], "600 K": [0.41, 2.3, 12, null], "900 K": [1.0, 2.1, 11, null]}}, "undoped_seebeck_coefficient_microvolt_per_K": {"300 K": -362, "600 K": -179, "900 K": -145}, "undoped_seebeck_coefficient_with_scattering_by_density_of_states_microvolt_per_K": {"300 K": -411, "600 K": -181, "900 K": -113}, "undoped_seebeck_coefficient_by_axis_microvolt_per_K": {"a": {"300 K": -350, "600 K": -167, "900 K": -130}, "c": {"300 K": -392, "600 K": -210, "900 K": -180}}, "undoped_conductivity_over_relaxation_time_1e18_per_ohm_m_s": {"300 K": 0.0072, "600 K": 0.27, "900 K": 1.1}, "undoped_conductivity_over_relaxation_time_by_axis_1e18_per_ohm_m_s": {"a": {"300 K": 0.0077, "600 K": 0.29, "900 K": 1.1}, "c": {"300 K": 0.0063, "600 K": 0.24, "900 K": 0.95}}, "undoped_carriers_of_each_sign_per_cm3": {"300 K": 1.4e+16, "600 K": 7.2e+17, "900 K": 4e+18}, "fermi_level_above_the_conduction_band_bottom_eV": {"300 K": [0.05, 0.22, 0.49, null], "600 K": [0.03, 0.2, 0.47, null], "900 K": [0.06, 0.16, 0.43, null]}, "conductivity_mass_in_electron_masses": {"300 K": [0.069, 0.11, 0.2, null], "600 K": [0.085, 0.12, 0.21, null], "900 K": [0.12, 0.14, 0.22, null]}, "seebeck_mass_in_electron_masses": {"300 K": [0.056, 0.077, 0.34, null], "600 K": [0.067, 0.094, 0.34, null], "900 K": [0.11, 0.13, 0.36, null]}, "highest_power_factor_over_relaxation_time_1e10_W_per_m_K2_s": {"300 K": 3.1, "600 K": 12, "900 K": 26}, "doping_at_that_power_factor_per_cm3": {"300 K": 1e+20, "600 K": 1e+20, "900 K": 2e+20}, "seebeck_coefficient_at_that_power_factor_microvolt_per_K": {"300 K": -45, "600 K": -85, "900 K": -119}, "with_a_coefficient_of_at_least_100_microvolt_per_K": {"highest_power_factor_over_relaxation_time_1e10_W_per_m_K2_s": {"300 K": 0.81, "600 K": 3.5}, "doping_at_that_power_factor_per_cm3": {"300 K": 1e+18, "600 K": 2e+19}, "seebeck_coefficient_at_that_power_factor_microvolt_per_K": {"300 K": -134, "600 K": -100}}, "gap_of_these_bands_eV": 0.26}, "ground_state": {"method": "r²SCAN", "program": "dft", "energy_above_hull_meV_per_atom": 9, "magnetic_order": "none"}, "notes_on_the_results": {"notes": ["The undoped crystal's own electrons and holes change the coefficient by 10 μV/K or more up to 10¹⁸ per cm³ at 600 K and up to 10¹⁹ at 900 K, and the second set's often at heavier doping and lower temperature too. Those values hang on the gap, and on giving electrons and holes the same relaxation time. r²SCAN usually makes a gap too narrow. HSE06 gives these bands a gap of 0.91 eV.", "The bands have a gap of 0.26 eV, against a gap of 0.30 eV without spin–orbit coupling.", "Within 0.3 eV of their bottom, the conduction bands have minima at Γ (one valley).", "The sums count the calculated bands' states within 1.2 eV of the band edges, with BoltzTraP2's limit on the Fermi function's argument (fd._FD_XMAX) set to 60. For the second set, our script finds the mean squared velocity at each energy in bins of 0.005 meV, on up to eight randomly shifted k-meshes.", "BoltzTraP2 interpolated the bands from 496 k-points that symmetry leaves distinct, and misses further points near the edges by about 1 meV. The crystal's lattice planes lie up to 11.3 Å apart, so each k-point near a band edge was put on a line of 16 across the zone, at right angles to those planes. As a check, the sums were repeated with lines of half as many, and with a Fourier series that is smoother from one line to the next, and on a coarser mesh of the interpolated bands, each time with other random shifts. That changes the given tables of Seebeck coefficients and conductivities by 1% or less, with a coefficient's size taken as at least 86 μV/K and at most 500.", "A null Seebeck coefficient at one doping is where the Fermi level would lie over 0.5 eV beyond the gap, which wasn't calculated.", "The highest power factor is sought among the dopings of 10¹⁷ to 10²¹ per cm³ that give the coefficient the carriers' own sign, and leave the Fermi level within 0.5 eV of the gap. At 300, 600 and 900 K it is still rising at one of those limits. At 300 and 600 K its coefficient is under 100 μV/K in size, so the carriers' own conduction of heat would leave a poor thermoelectric."]}, "run_times": {"this_property": ["r²SCAN+SOC single point with band energies, 4 runs (8 atoms, 100 k-points): from 12 s (bands at 12 k-points) to 27 s (bands at 81 k-points) on 16 vCPUs (AMD EPYC), summing to 79 s.", "r²SCAN+SOC single point with band energies, 2 runs (8 atoms, 100 k-points, bands at 185 k-points): 4.4 to 5.5 min each on 4 vCPUs (Intel Xeon).", "BoltzTraP2, band interpolation and Boltzmann transport, 4 runs (8 atoms, 10 bands): from 20 s (292 irreducible k-points) to 42 s (496 irreducible k-points) on 4 vCPUs (AMD EPYC), summing to 1.9 min.", "BoltzTraP2, band interpolation and search for valleys (8 atoms, 10 bands, 132 irreducible k-points): 8 s on 4 vCPUs (AMD EPYC).", "Together these used 68 vCPU-minutes."]}}